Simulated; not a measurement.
{"material": "HfO2 with Ca on 9.38% of the cation sites and compensating vacancies on 4.69% of the O sites, stress-free", "series": ["Fluorite oxides with 3 Ca on cation sites and 3 anion vacancies, in a cell of 32 formula units, stress-free: the host changes", "HfO2 with 3 X on cation sites and 3 anion vacancies, in a cell of 32 formula units, stress-free: the element X changes", "HfO2 with n Ca on cation sites and n anion vacancies, in a cell of 32 formula units, stress-free: the number n changes"], "method": "Plane-wave PAW DFT in our DFT code, with static nuclei, in a neutral periodic cell of 32 formula units, Hf29Ca3O61. Structures were searched with the learned potential PET-MAD, which also proposed the steps, and relaxed on r²SCAN+rVV10's forces at the k-point (¼, ¼, ¼). Values in r²SCAN, PBEsol and LDA are each relaxed again in that functional, on its own lattice, and HSE06's are single points on the r²SCAN+rVV10 structures. Energies, gaps and charges are taken on four k-points that include Γ, after a search for lower electronic states, which also tries spin in the main method, and in the others if the gap is narrow. A gap is between the last filled and the first empty level there, a defect's included. The smooth cutoff is centred at 570 eV, or 510 eV in HSE06. The cell's edges are free and its angles held. The polar phase's long axis is a, its polar and spacer layers alternate along b, and its polar axis is c. Space groups are those of the pure oxides. The starting state was tested for a plateau by relaxing its atoms further, towards 0.001 eV/Å, and then its cell if they moved, and any fall of over 0.5 meV per formula unit was kept. The reversed states and any minimum on a route weren't tested so. The cations are in one fixed quasi-random arrangement. Coordinations are Hoppe's effective ones, with their weighted bond lengths. The dopants' and vacancies' sites aren't searched again in the reversed state, so it can differ in energy. Uniform reversal is a climbing elastic band on which the rows of anions along c are held in step, as is the ions' net shift along a and b. The atoms are otherwise free. A barrier is its top over the starting state. That top wasn't tested for a second unstable direction, so a lower way may lie beside it. The polarisation is half the charge that a reversal moves along c, by Berry phases. Those phases, and the images' and the reversed state's energies, are at (¼, ¼, ¼). The steepest slope is the field along c at which the band's own path would run downhill throughout. Nothing is relaxed in a field, so it only estimates the intrinsic coercive field. Real films switch by nuclei and moving walls, at lower fields.", "known_errors": ["The checks against measurements give mean differences, for r²SCAN+rVV10 unless another method is named. Our marks were set beforehand. A value's is in brackets, and changes between compositions or stresses have to be within 50% of their size, with 80% going the right way.", "The polarisation by the tetragonal route, against spontaneous ones inferred from Y-doped HfO2 films: 12% off on 3 values (mark 20%). This met our marks.", "That polarisation, against √3 times the remanent one of (111) HfO2 films with Ce, Y or Zr: 2.1 times as large on 5 values (mark 20%); the changes are 46% off; 2 of 2 go the right way. This missed our marks. A remanent value counts only the part of a film that is polar and switches.", "The steepest slope of a uniform reversal's energy against its polarisation, on the route where it's least, against the coercive fields along c of (111) HfO2 films with Ce, Y or Zr: 7.7 times as large on 5 values (mark 50%). This missed our marks. Films switch by nuclei and moving walls.", "Barriers have no measured values. Other dopants weren't checked, nor the effects of vacancies or strain.", "VASP's r²SCAN+rVV10 differs by 4% on 22 barriers (of 74 meV per formula unit on average).", "In undoped crystals, on 24 barriers (of 106 meV per formula unit on average), the differences from the RPA are 5% for r²SCAN+rVV10, 7% for r²SCAN, 5% for PBEsol, 9% for LDA and 12% for HSE06.", "The free path is searched twice, the second time harder, and the lower sound one is kept. ", "Our DFT code warns that the Berry phases' mesh is coarse, but 2×2×4 k-points changed 15 polarisations by 0.3% at most.", "Another quasi-random arrangement of the dopants changed 48 uniform barriers by 11% on average, and 37 meV per formula unit at most."], "doubts": ["Some of these results are doubtful; see the notes after them."], "starting_state": {"r²SCAN+rVV10": {"a_b_c_A": [5.195, 5.059, 5.1], "volume_per_cation_site_A3": 33.51, "by_element": {"Ca": {"coordination": 6.6, "bond_A": 2.339, "bader_charge_e": 1.59}, "Hf": {"coordination": 6.5, "bond_A": 2.123, "bader_charge_e": 2.72}, "O": {"coordination": 3.4, "bond_A": 2.133, "bader_charge_e": -1.37}}, "mean_anion_shifts_from_fluorite_A": {"tetragonal_along_a": 0.273, "polar_along_c": 0.186, "antipolar_along_c": 0.186}}, "gap_eV": {"r²SCAN+rVV10": 4.42, "HSE06": 5.58}}, "uniform_reversal": {"by the tetragonal structure": {"motion": "The threefold oxygens go back through their fluorite sites, and the same layers end polar.", "no_band_to_a_reversed_state": "In r²SCAN+rVV10 the reversed state relaxed to a structure nearer to the cubic phase. It ended 0.47 Å rms from the pure cubic phase, with 13 atoms over 0.7 Å from its sites, and 27% of the way to the antipolar phase.", "r²SCAN+rVV10": {"tetragonal_minimum": "a distorted one, in which only 22% of the Hf and Zr that could have eight bonds keep them", "anions'_mean_travel_against_the_cations_A": 0.182, "effective_charge_of_an_anion_over_that_travel_e": -1.99, "images": {"charge_switched_uC_per_cm2": [0.0, 4.6, 8.3, 16.5, 24.5, 29.8, 33.2], "energy_meV_per_formula_unit": [0.0, 5.1, 9.1, 7.3, 3.3, -12.8, -20.5], "largest_force_left_eV_per_A": 0.03}}, "top": {"r²SCAN+rVV10": {"a_b_c_A": [5.176, 5.076, 5.094], "volume_per_cation_site_A3": 33.46, "by_element": {"Ca": {"coordination": 6.8, "bond_A": 2.343, "bader_charge_e": 1.59}, "Hf": {"coordination": 6.5, "bond_A": 2.124, "bader_charge_e": 2.72}, "O": {"coordination": 3.4, "bond_A": 2.133, "bader_charge_e": -1.37}}, "mean_anion_shifts_from_fluorite_A": {"tetragonal_along_a": 0.258, "polar_along_c": 0.135, "antipolar_along_c": 0.131}}, "gap_eV": {"r²SCAN+rVV10": 4.42, "HSE06": 5.58}}}, "with the layers changing roles": {"motion": "The spacer layers turn polar as the polar ones turn into spacers. Halfway is the Pbcn structure, or the tetragonal one where the antipolar shift vanishes.", "no_band_to_a_reversed_state": "In r²SCAN+rVV10 the reversed state relaxed to a structure nearer to the tetragonal phase. It ended 0.38 Å rms from the pure tetragonal phase, with 2 atoms over 0.7 Å from its sites, and 24% of the way to the antipolar phase."}, "across the cation planes": {"motion": "The threefold oxygens go on through a plane of cations, by the Pbcm structure. That moves charge the opposite way to the other two routes.", "no_band_to_a_reversed_state": "In r²SCAN+rVV10 the reversed state relaxed to a structure nearer to the tetragonal phase. It ended 0.48 Å rms from the pure tetragonal phase, with 10 atoms over 0.7 Å from its sites, and 31% of the way to the polar phase."}}, "notes_on_the_results": {"doubts": ["The cell that is listed as the polar phase is strongly distorted, and lies 32% of the way to the tetragonal phase. The other energies count from it.", "Of two searches for the stress-free polar phase, before any neutral vacancy was added, the less distorted cell was kept, which lay 32% of the way to another phase or variant. The other, at 37%, was 10 meV per formula unit lower in r²SCAN+rVV10.", "In LDA, the polar phase relaxed to a structure nearer to the tetragonal phase. It ended 0.40 Å rms from the pure tetragonal phase, with 6 atoms over 0.7 Å from its sites, and 37% of the way to the antipolar phase."]}, "run_times": ["tighter r²SCAN+rVV10 relaxations of the phases in our DFT code, 12 runs (93 atoms): 51 to 348 s each on 8 vCPUs (AMD EPYC, Intel Xeon).", "one route's r²SCAN+rVV10 relaxations and elastic bands in our DFT code, with starts and steps from PET-MAD, 3 runs (93 atoms): 420 to 1,414 s each on 4 vCPUs (AMD EPYC).", "r²SCAN+rVV10 single points in our DFT code, with a search for lower electronic states and Bader charges (93 atoms): 499 s on 16 vCPUs (AMD EPYC).", "the phases, bands and saddle relaxed again in r²SCAN, in our DFT code, with steps from PET-MAD (93 atoms): 240 s on 8 vCPUs (AMD EPYC).", "tighter r²SCAN relaxations of the phases in our DFT code (93 atoms): 307 s on 8 vCPUs (Intel Xeon).", "r²SCAN single points in our DFT code, with a search for lower electronic states (93 atoms): 173 s on 16 vCPUs (AMD EPYC).", "the phases, bands and saddle relaxed again in PBEsol, in our DFT code, with steps from PET-MAD (93 atoms): 125 s on 8 vCPUs (AMD EPYC).", "tighter PBEsol relaxations of the phases in our DFT code (93 atoms): 421 s on 8 vCPUs (Intel Xeon).", "PBEsol single points in our DFT code, with a search for lower electronic states (93 atoms): 43 s on 16 vCPUs (AMD EPYC).", "the phases, bands and saddle relaxed again in LDA, in our DFT code, with steps from PET-MAD (93 atoms): 354 s on 8 vCPUs (AMD EPYC).", "tighter LDA relaxations of the phases in our DFT code (93 atoms): 286 s on 8 vCPUs (Intel Xeon).", "LDA single points in our DFT code, with a search for lower electronic states (93 atoms): 36 s on 16 vCPUs (AMD EPYC).", "HSE06 single points in our DFT code, with a search for lower electronic states (93 atoms): 54 s on one H200.", "r²SCAN+rVV10 single points in our DFT code, with a search for lower electronic states and Berry phases (93 atoms): 283 s on 8 vCPUs (AMD EPYC).", "r²SCAN+rVV10 single points in our DFT code, with a search for lower electronic states, 2 runs (93 atoms): 156 to 159 s each on 8 vCPUs (AMD EPYC)."]}